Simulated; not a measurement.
{"formula": "InSiSe3", "space_group": "C2/m", "property": "refractive index and optical absorption", "method": {"name": "r²SCAN+rVV10 by independent particles, moved to HSE06's gap, without excitons, local fields, phonons or spin–orbit coupling", "program": "dft", "known_error": "In our tests on 54 crystals with direct gaps over 1.2 eV, it missed the refractive index measured below the gap by 3% on average, while Abbe numbers were about a quarter too high, and absorption near the edge was often only half the measured."}, "notes": ["Local fields would lower the index and the absorption most for light polarised perpendicular to its layers. In our tests on four layered semiconductors, that index less the one within the layers was 0.2 to 0.6 too high, so a large birefringence may be half the real one, and a small one many times too small or of the wrong sign.", "The onsets share the error of HSE06's gap. In our tests on 150 semiconductors to which it gave 1 to 4 eV, HSE06 missed the measured gap by 0.3 eV on average, and was up to about 1 eV too narrow in ionic ones.", "Coordinates of k are in the reciprocal axes of the conventional cell."], "caution": "The crystal's structure or ground state is in some doubt; see the notes after the results.", "values": {"refractive_index_at_long_wavelengths": 2.84, "electronic_permittivity": 8.09, "refractive_index_at_589_nm": 3.21, "refractive_index_at_589_nm_by_polarisation": {"at 18° from c": 3.13, "along b": 3.19, "at 16° from a": 3.32}, "birefringence_at_long_wavelengths": 0.043, "birefringence_at_589_nm": 0.195, "abbe_number": null, "onset_of_direct_absorption_at_1_per_μm_eV": 1.71, "onset_above_band_gap_eV": 0.45, "onset_of_direct_absorption_at_10_per_μm_eV": 2.36, "direct_absorption_at_589_nm_per_μm": 2.9, "efficiency_of_an_ideal_solar_cell_0.5_μm_thick_by_direct_absorption_percent": 19.0}, "structure": {"cell": {"a": 13.063, "b": 3.724, "c": 10.424, "beta": 91.78}, "sites": [["In", "4i", 0.0912, 0, 0.4362], ["Si", "4i", 0.403, 0, 0.2054], ["Se", "4i", 0.1432, 0, 0.9197], ["Se", "4i", 0.3118, 0, 0.3888], ["Se", "4i", 0.4239, 0, 0.7574]], "relaxed_in": "r²SCAN+rVV10", "starting_structure": "a calculated one from the Alexandria database"}, "ground_state": {"method": "r²SCAN+rVV10", "program": "dft", "energy_above_hull_meV_per_atom": 112, "magnetic_order": "none"}, "notes_on_the_results": {"notes": ["Every transition is moved up by 0.36 eV, which makes the least direct gap 1.68 eV, as in HSE06. The band gap in HSE06 is 1.26 eV, and without phonons nothing is absorbed between the two.", "The transition across r²SCAN+rVV10's least direct gap, at a point near k = (0.39, 0, −0.28), is weak: its Kane energy 2|p|²/m is 0.65 eV, as a mean over polarisations. The first transition at that point whose mean Kane energy is 1 eV or more lies 1.10 eV higher.", "Some polarisation reaches 1 per μm at 1.68 eV, and at 1.81 eV all of them do, a spread of 0.13 eV. The first polarisation lies at 13° from a and the last along b, 90° apart.", "Up to 9 eV, the mean ε₂, smoothed, has peaks of 2.9 at 2.4 eV, 10 at 4.3 eV and 13 at 5.2 eV.", "Light of 589 nm lies above the direct gap, so the index there is the real part of a complex one, which we haven't tested and which can change fast with the wavelength. The mean index doesn't rise from 656 nm to 486, where it is 3.17 and 3.05, so it has no Abbe number.", "Sunlight (AM1.5G) offers 37.2 mA/cm² above the band gap of 1.26 eV, of which a film 500 nm thick on a mirror, with no reflection at its front, absorbs 21.7 by direct transitions. With only the radiative loss of a perfect absorber with that gap, a film's efficiency would be 19.0%. With so indirect a gap a real film also absorbs with a phonon's help, as silicon does, and could be far more efficient.", "The remaining notes are on the crystal's structure and ground state.", "The crystal lies 112 meV per atom above another structure of this formula, one built by analogy with a form of InSiTe₃, in space group P-31m.", "At its size, the gap in r²SCAN+rVV10 is typically 20 to 40% too narrow, by our tests, and can be under half the real one."]}, "run_times": {"this_property": ["HSE06 single point with band energies (10 atoms, 80 k-points, bands at 4 k-points): 42 s on 16 vCPUs (AMD EPYC).", "r²SCAN+rVV10 single point with independent-particle optics, 2 runs (10 atoms, 80 k-points): 33 s (1 k-point for the optics, 16 empty bands) and 8.1 min (47 empty bands) on 4 vCPUs (AMD EPYC).", "Together these used 46 vCPU-minutes."]}}